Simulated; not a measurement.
{"material": "Hf0.5Zr0.5O2 with Ge on 6.25% of the cation sites, as a (001) film at +1% biaxial strain", "series": ["Hf0.5Zr0.5O2 with 2 X on cation sites, in a cell of 32 formula units, as a (001) film at +1% strain: the element X changes", "Hf0.5Zr0.5O2 with 2 Ge on cation sites, in a cell of 32 formula units, as a (001) film: the strain changes", "Fluorite oxides with 2 Ge on cation sites, in a cell of 32 formula units, as a (001) film at +1% strain: the host changes"], "method": "Plane-wave PAW DFT in our DFT code, with static nuclei, in a neutral periodic cell of 32 formula units, Hf15Zr15Ge2O64. Structures were searched with the learned potential PET-MAD, which also proposed the steps, and relaxed on r²SCAN+rVV10's forces at the k-point (¼, ¼, ¼). Values in r²SCAN, PBEsol and LDA are each relaxed again in that functional, on its own lattice, and HSE06's are single points on the r²SCAN+rVV10 structures. Energies, gaps and charges are taken on four k-points that include Γ, after a search for lower electronic states, which also tries spin in the main method, and in the others if the gap is narrow. A gap is between the last filled and the first empty level there, a defect's included. The smooth cutoff is centred at 570 eV, or 510 eV in HSE06. The film is a bulk cell with no surfaces, whose plane is held at this strain from the same composition's stress-free polar phase (positive is tensile). It can stretch and shear out of that plane. The polar phase's long axis is a, its polar and spacer layers alternate along b, and its polar axis is c. Space groups are those of the pure oxides. The starting state was tested for a plateau by relaxing its atoms further, towards 0.001 eV/Å, and then its cell if they moved, and any fall of over 0.5 meV per formula unit was kept. The reversed states and any minimum on a route weren't tested so. The cations are in one fixed quasi-random arrangement. Coordinations are Hoppe's effective ones, with their weighted bond lengths. The dopants' and vacancies' sites aren't searched again in the reversed state, so it can differ in energy. Uniform reversal is a climbing elastic band on which the rows of anions along c are held in step, as is the ions' net shift along a and b. The atoms are otherwise free. A barrier is its top over the starting state. That top wasn't tested for a second unstable direction, so a lower way may lie beside it. The polarisation is half the charge that a reversal moves along c, by Berry phases. Those phases, and the images' and the reversed state's energies, are at (¼, ¼, ¼). The steepest slope is the field along c at which the band's own path would run downhill throughout. Nothing is relaxed in a field, so it only estimates the intrinsic coercive field. Real films switch by nuclei and moving walls, at lower fields. The free path holds no atoms, and its barrier depends on the cell's size. It was searched with PET-MAD, on which its way between the saddles rests. The other methods have only the saddle that is highest in the main one.", "known_errors": ["The checks against measurements give mean differences, for r²SCAN+rVV10 unless another method is named. Our marks were set beforehand. A value's is in brackets, and changes between compositions or stresses have to be within 50% of their size, with 80% going the right way.", "The polarisation by the tetragonal route, against spontaneous ones inferred from Y-doped HfO2 films: 12% off on 3 values (mark 20%). This met our marks.", "That polarisation, against √3 times the remanent one of (111) HfO2 films with Ce, Y or Zr: 2.1 times as large on 5 values (mark 20%); the changes are 46% off; 2 of 2 go the right way. This missed our marks. A remanent value counts only the part of a film that is polar and switches.", "The steepest slope of a uniform reversal's energy against its polarisation, on the route where it's least, against the coercive fields along c of (111) HfO2 films with Ce, Y or Zr: 7.7 times as large on 5 values (mark 50%). This missed our marks. Films switch by nuclei and moving walls.", "Barriers have no measured values. Other dopants weren't checked, nor the effects of vacancies or strain.", "VASP's r²SCAN+rVV10 differs by 4% on 22 barriers (of 74 meV per formula unit on average).", "In undoped crystals, on 24 barriers (of 106 meV per formula unit on average), the differences from the RPA are 5% for r²SCAN+rVV10, 7% for r²SCAN, 5% for PBEsol, 9% for LDA and 12% for HSE06.", "The free path is searched twice, the second time harder, and the lower sound one is kept. ", "Our DFT code warns that the Berry phases' mesh is coarse, but 2×2×4 k-points changed 15 polarisations by 0.3% at most.", "Another quasi-random arrangement of the dopants changed 48 uniform barriers by 11% on average, and 37 meV per formula unit at most."], "doubts": ["Some of these results are doubtful; see the notes after them."], "starting_state": {"r²SCAN+rVV10": {"a_b_c_A": [5.33, 5.068, 5.023], "angles_deg": [90.5, 89.8, 90.0], "volume_per_cation_site_A3": 33.92, "by_element": {"Ge": {"coordination": 5.5, "bond_A": 1.917, "bader_charge_e": 2.52}, "Hf": {"coordination": 6.3, "bond_A": 2.121, "bader_charge_e": 2.73}, "Zr": {"coordination": 6.5, "bond_A": 2.142, "bader_charge_e": 2.69}, "O": {"coordination": 3.2, "bond_A": 2.113, "bader_charge_e": -1.35}}, "mean_anion_shifts_from_fluorite_A": {"tetragonal_along_a": 0.398, "polar_along_c": 0.225, "antipolar_along_c": 0.265}, "mean_stress_in_the_plane_GPa": 3.9}, "gap_eV": {"r²SCAN+rVV10": 4.44, "HSE06": 5.59}}, "uniform_reversal": {"by the tetragonal structure": {"motion": "The threefold oxygens go back through their fluorite sites, and the same layers end polar.", "barrier_meV_per_formula_unit": {"r²SCAN+rVV10": 29.0, "LDA": 34.0, "HSE06": 24.3}, "polarisation_uC_per_cm2": {"r²SCAN+rVV10": 40.5, "r²SCAN": 37.3, "PBEsol": 41.8, "LDA": 45.5}, "steepest_slope_as_a_field_there_and_back_MV_per_cm": {"r²SCAN+rVV10": [8.8, 9.1], "LDA": [9.5, 9.3]}, "reversed_state's_energy_meV_per_formula_unit": {"r²SCAN+rVV10": 8.9, "r²SCAN": 8.6, "PBEsol": 8.1, "LDA": 8.7}, "no_field": "In r²SCAN and PBEsol the band takes another way, or is too irregular for one.", "r²SCAN+rVV10": {"tetragonal_minimum": "a distorted one, in which only 43% of the Hf and Zr that could have eight bonds keep them", "anions'_mean_travel_against_the_cations_A": 0.453, "effective_charge_of_an_anion_over_that_travel_e": -1.89, "images": {"charge_switched_uC_per_cm2": [0.0, 6.6, 13.7, 21.6, 29.2, 35.9, 39.6, 43.9, 52.9, 62.8, 69.7, 75.8, 81.0], "energy_meV_per_formula_unit": [0.0, 6.1, 17.2, 22.6, 17.6, 6.5, 0.9, 7.0, 21.5, 29.3, 24.5, 14.3, 8.9], "largest_force_left_eV_per_A": 0.03}}, "top": {"r²SCAN+rVV10": {"a_b_c_A": [5.33, 5.068, 5.037], "angles_deg": [90.1, 88.8, 90.0], "volume_per_cation_site_A3": 34.01, "by_element": {"Ge": {"coordination": 4.0, "bond_A": 1.817, "bader_charge_e": 2.49}, "Hf": {"coordination": 6.0, "bond_A": 2.109, "bader_charge_e": 2.73}, "Zr": {"coordination": 6.1, "bond_A": 2.126, "bader_charge_e": 2.69}, "O": {"coordination": 2.9, "bond_A": 2.088, "bader_charge_e": -1.35}}, "mean_anion_shifts_from_fluorite_A": {"tetragonal_along_a": 0.373, "polar_along_c": -0.124, "antipolar_along_c": -0.14}, "mean_stress_in_the_plane_GPa": 2.2}, "gap_eV": {"r²SCAN+rVV10": 4.61, "HSE06": 5.75}}}, "with the layers changing roles": {"motion": "The spacer layers turn polar as the polar ones turn into spacers. Halfway is the Pbcn structure, or the tetragonal one where the antipolar shift vanishes.", "barrier_meV_per_formula_unit": {"r²SCAN+rVV10": 13.3, "r²SCAN": 3.6, "PBEsol": 7.5, "LDA": 18.2, "HSE06": 2.1}, "HSE06_along_the_band": {"about": "The r²SCAN+rVV10 top is image 5, where the start is 0. HSE06 was run on each inner image whose r²SCAN+rVV10 energy over the start is positive and exceeds 80% of HSE06's at that top, and its highest counts as its top. Its own path wasn't relaxed.", "energy_by_image_meV_per_formula_unit": {"1": 0.7, "2": 2.1, "3": 0.4, "4": -0.1, "5": -0.9, "6": -11.9, "13": -7.7, "14": -2.4, "15": -2.3, "16": -0.6, "17": 0.7, "18": -0.6}}, "polarisation_uC_per_cm2": {"r²SCAN+rVV10": 39.9, "r²SCAN": 36.5, "PBEsol": 41.3, "LDA": 45.0}, "steepest_slope_as_a_field_there_and_back_MV_per_cm": {"r²SCAN+rVV10": [18.5, 19.9], "r²SCAN": [19.9, 21.3], "PBEsol": [21.3, 22.8], "LDA": [21.7, 23.7]}, "reversed_state's_energy_meV_per_formula_unit": {"r²SCAN+rVV10": -0.2, "r²SCAN": -0.4, "PBEsol": -0.4, "LDA": -0.2}, "antipolar_shift_near_halfway_A": {"r²SCAN+rVV10": 0.26, "r²SCAN": 0.26, "PBEsol": 0.26, "LDA": 0.25}, "r²SCAN+rVV10": {"note": "A structure on the way lies below both polar states, so they're only metastable against it.", "anions'_mean_travel_against_the_cations_A": 0.447, "effective_charge_of_an_anion_over_that_travel_e": -1.89, "images": {"charge_switched_uC_per_cm2": [0.0, 3.0, 7.3, 11.5, 17.4, 22.4, 29.5, 35.0, 38.2, 39.6, 41.6, 43.5, 47.9, 53.3, 57.6, 64.3, 69.1, 72.7, 76.2, 79.8], "energy_meV_per_formula_unit": [0.0, 3.0, 7.2, 7.9, 11.0, 13.4, 6.0, -10.2, -22.4, -29.0, -27.1, -19.8, -3.6, 8.8, 11.4, 7.2, 6.1, 5.4, 2.2, -0.2], "largest_force_left_eV_per_A": 0.06}}, "top": {"r²SCAN+rVV10": {"a_b_c_A": [5.33, 5.068, 5.082], "angles_deg": [90.7, 85.1, 90.0], "volume_per_cation_site_A3": 34.19, "by_element": {"Ge": {"coordination": 5.4, "bond_A": 1.905, "bader_charge_e": 2.53}, "Hf": {"coordination": 6.0, "bond_A": 2.101, "bader_charge_e": 2.73}, "Zr": {"coordination": 6.4, "bond_A": 2.13, "bader_charge_e": 2.69}, "O": {"coordination": 3.1, "bond_A": 2.1, "bader_charge_e": -1.35}}, "mean_anion_shifts_from_fluorite_A": {"tetragonal_along_a": 0.413, "polar_along_c": 0.1, "antipolar_along_c": 0.253}, "mean_stress_in_the_plane_GPa": 0.2}, "gap_eV": {"r²SCAN+rVV10": 4.5, "HSE06": 5.64}}}, "across the cation planes": {"motion": "The threefold oxygens go on through a plane of cations, by the Pbcm structure. That moves charge the opposite way to the other two routes.", "barrier_meV_per_formula_unit": {"r²SCAN+rVV10": 180.0, "r²SCAN": 205.0, "PBEsol": 175.6, "LDA": 160.2, "HSE06": 222.8}, "polarisation_uC_per_cm2": {"r²SCAN+rVV10": 79.0, "r²SCAN": 81.6, "PBEsol": 77.9, "LDA": 76.3}, "steepest_slope_as_a_field_there_and_back_MV_per_cm": {"r²SCAN+rVV10": [19.5, 19.4], "r²SCAN": [20.8, 20.8], "PBEsol": [19.0, 19.0], "LDA": [18.6, 18.5]}, "reversed_state's_energy_meV_per_formula_unit": {"r²SCAN+rVV10": -0.2, "r²SCAN": -0.8, "PBEsol": -0.2, "LDA": 0.5}, "r²SCAN+rVV10": {"anions'_mean_travel_against_the_cations_A": 0.811, "effective_charge_of_an_anion_over_that_travel_e": -2.06, "images": {"charge_switched_uC_per_cm2": [0.0, 8.8, 20.9, 37.8, 58.1, 78.7, 104.2, 123.9, 138.7, 149.4, 158.0], "energy_meV_per_formula_unit": [0.0, 11.1, 52.5, 113.5, 160.0, 180.0, 151.4, 102.5, 46.2, 10.0, -0.2], "largest_force_left_eV_per_A": 0.04}}, "top": {"r²SCAN+rVV10": {"a_b_c_A": [5.33, 5.068, 4.866], "angles_deg": [90.1, 90.0, 90.0], "volume_per_cation_site_A3": 32.86, "by_element": {"Ge": {"coordination": 5.7, "bond_A": 1.965, "bader_charge_e": 2.46}, "Hf": {"coordination": 6.4, "bond_A": 2.14, "bader_charge_e": 2.72}, "Zr": {"coordination": 6.4, "bond_A": 2.152, "bader_charge_e": 2.68}, "O": {"coordination": 3.1, "bond_A": 2.118, "bader_charge_e": -1.34}}, "mean_anion_shifts_from_fluorite_A": {"tetragonal_along_a": 0.366, "polar_along_c": 0.609, "antipolar_along_c": 0.609}, "mean_stress_in_the_plane_GPa": 8.1}, "gap_eV": {"r²SCAN+rVV10": 3.84, "HSE06": 4.95}}}}, "easiest_uniform_route": {"r²SCAN+rVV10": "with the layers changing roles", "LDA": "with the layers changing roles", "HSE06": "with the layers changing roles"}, "lowest_free_path_found": {"search": "PET-MAD relaxed 14 paths, towards 3 reversed states. The one that was kept, by its r²SCAN+rVV10 top, began as the route with the layers changing roles, taken as a moving front. It has 4 high summits in PET-MAD, of which r²SCAN+rVV10 refined 1.", "barrier_meV_per_formula_unit": {"r²SCAN+rVV10": 10.3, "r²SCAN": 1.1, "PBEsol": 4.2, "LDA": 14.3}, "PET-MAD": {"deepest_well_on_the_way_under_both_polar_states_meV_per_formula_unit": 46}, "r²SCAN+rVV10": {"barrier_eV_per_cell": 0.33, "barrier_over_the_lowest_uniform_one": 0.77, "rows_of_oxygen_at_the_top": {"under a fifth of the way": 3, "on their way": 13, "over four fifths of the way": 0}}, "top": {"r²SCAN+rVV10": {"a_b_c_A": [5.33, 5.068, 5.082], "angles_deg": [90.7, 84.9, 90.0], "volume_per_cation_site_A3": 34.18, "by_element": {"Ge": {"coordination": 5.5, "bond_A": 1.909, "bader_charge_e": 2.53}, "Hf": {"coordination": 6.0, "bond_A": 2.101, "bader_charge_e": 2.73}, "Zr": {"coordination": 6.5, "bond_A": 2.131, "bader_charge_e": 2.69}, "O": {"coordination": 3.1, "bond_A": 2.101, "bader_charge_e": -1.35}}, "mean_anion_shifts_from_fluorite_A": {"tetragonal_along_a": 0.413, "polar_along_c": 0.097, "antipolar_along_c": 0.255}, "mean_stress_in_the_plane_GPa": 0.3}, "gap_eV": {"r²SCAN+rVV10": 4.46, "HSE06": 5.59}}}, "changes": {"from": "Hf0.5Zr0.5O2 with Ge on 6.25% of the cation sites, as a (001) film at 0% biaxial strain", "the barrier to uniform reversal by the tetragonal structure, in meV per formula unit": {"r²SCAN+rVV10": -5.6, "LDA": -2.6, "HSE06": -5.5, "methods_agree_on_the_sign": "yes among these, but there is no value in r²SCAN and PBEsol"}, "the barrier to uniform reversal with the layers changing roles, in meV per formula unit": "Not compared, as the two cases' bands pass by different structures halfway.", "the barrier to uniform reversal across the cation planes, in meV per formula unit": {"r²SCAN+rVV10": 15.2, "r²SCAN": 19.2, "PBEsol": 12.7, "LDA": 7.6, "HSE06": 19.5, "methods_agree_on_the_sign": "yes"}, "the barrier on the lowest free path found, in meV per formula unit": {"r²SCAN+rVV10": -9.2, "r²SCAN": -16.7, "PBEsol": -16.2, "LDA": -4.9, "methods_agree_on_the_sign": "yes"}, "the polarisation that reverses by the tetragonal structure, in μC/cm²": {"r²SCAN+rVV10": -4.3, "r²SCAN": -4.7, "PBEsol": -4.2, "LDA": -3.6, "methods_agree_on_the_sign": "yes"}, "the polarisation that reverses across the cation planes, in μC/cm²": {"r²SCAN+rVV10": 1.9, "r²SCAN": 2.4, "PBEsol": 1.8, "LDA": 1.2, "methods_agree_on_the_sign": "yes"}}, "r²SCAN+rVV10_structure_at_the_top_with_the_layers_changing_roles": {"cell_A": [[10.661, 0.0, 0.0], [0.0, 10.136, 0.0], [0.876, -0.127, 10.125]], "fractional_positions": {"Ge": "0.0281 0.9837 0.0111; 0.2101 0.5111 0.2736", "Hf": "0.0248 0.9974 0.5098; 0.9788 0.2305 0.7555; 0.0083 0.4797 0.5236; 0.9787 0.7378 0.2570; 0.2673 0.2515 0.5114; 0.2618 0.7609 0.5149; 0.4895 0.2440 0.2523; 0.4768 0.2383 0.7609; 0.5282 0.5061 0.0077; 0.5171 0.4824 0.5221; 0.4798 0.7305 0.2543; 0.7225 0.0164 0.7564; 0.7635 0.2650 0.0164; 0.7721 0.2452 0.5030; 0.7702 0.7535 0.0084", "Zr": "0.9875 0.2282 0.2400; 0.0242 0.5003 0.0078; 0.9884 0.7417 0.7527; 0.2351 0.0168 0.2456; 0.2333 0.0161 0.7619; 0.2646 0.2830 0.0329; 0.2368 0.5150 0.7437; 0.2697 0.7444 0.0068; 0.5074 0.9849 0.0242; 0.5147 0.0026 0.5022; 0.4854 0.7376 0.7438; 0.7378 0.0076 0.2399; 0.7353 0.5129 0.2580; 0.7392 0.5166 0.7458; 0.7619 0.7720 0.5228", "O": "0.1422 0.1357 0.1169; 0.0982 0.1319 0.3746; 0.1398 0.1361 0.6299; 0.0585 0.0950 0.8695; 0.0982 0.3874 0.1610; 0.1840 0.4014 0.4211; 0.0904 0.3852 0.6707; 0.1855 0.4053 0.9107; 0.1559 0.6272 0.1353; 0.0657 0.5978 0.3639; 0.1359 0.6320 0.6185; 0.1064 0.6414 0.8779; 0.0734 0.8974 0.1637; 0.1789 0.8939 0.4054; 0.0963 0.8865 0.6563; 0.1822 0.9069 0.9319; 0.3898 0.1337 0.1241; 0.3480 0.1161 0.3752; 0.3888 0.1140 0.6276; 0.3132 0.1547 0.8705; 0.3324 0.3925 0.1899; 0.4327 0.3428 0.4228; 0.3439 0.3620 0.6622; 0.4365 0.3549 0.9320; 0.4097 0.6369 0.1020; 0.3103 0.6347 0.3506; 0.3870 0.6167 0.6106; 0.3530 0.6177 0.8633; 0.3423 0.8724 0.1536; 0.4285 0.8453 0.4220; 0.3355 0.8572 0.6714; 0.4284 0.8551 0.9057; 0.6422 0.1327 0.1169; 0.5974 0.1335 0.3681; 0.6380 0.1413 0.6235; 0.5640 0.1062 0.8674; 0.5964 0.3857 0.1544; 0.6824 0.3942 0.4219; 0.5869 0.3947 0.6810; 0.6903 0.4061 0.9126; 0.6492 0.6346 0.1255; 0.5674 0.6018 0.3649; 0.6386 0.6327 0.6165; 0.6050 0.6387 0.8700; 0.5822 0.8898 0.1760; 0.6807 0.9050 0.4130; 0.5941 0.8888 0.6540; 0.6824 0.9020 0.9251; 0.9013 0.0945 0.1010; 0.8464 0.1201 0.3576; 0.8900 0.1124 0.6145; 0.8129 0.1534 0.8540; 0.8406 0.3491 0.1728; 0.9333 0.3456 0.4090; 0.8478 0.3641 0.6522; 0.9380 0.3495 0.9220; 0.8975 0.6074 0.1286; 0.8203 0.6425 0.3722; 0.8900 0.6201 0.6219; 0.8558 0.6219 0.8737; 0.8283 0.8421 0.1730; 0.9310 0.8554 0.4219; 0.8391 0.8624 0.6808; 0.9379 0.8578 0.9284"}}, "notes_on_the_results": {"doubts": ["In r²SCAN the band by the tetragonal structure settled on another way than in r²SCAN+rVV10, so its top (15.4 meV per formula unit) isn't counted as this route's barrier.", "In PBEsol the band by the tetragonal structure settled on another way than in r²SCAN+rVV10, so its top (30.6 meV per formula unit) isn't counted as this route's barrier.", "In r²SCAN+rVV10 the band with the layers changing roles passes through a structure 29 meV per formula unit below both polar states. The barrier that is given counts from the start, and the climb out of that structure is larger.", "In PET-MAD the free path passes through a structure 46 meV per formula unit below both polar states. The barrier that is given counts from the start, and the climb out of that structure is larger.", "The structure found as the free path's top lies no higher than an end of its path in HSE06 (-3.6 meV per formula unit), so it's no top there, and isn't given as a barrier."]}, "run_times": ["tighter r²SCAN+rVV10 relaxations of the phases in our DFT code, 6 runs (96 atoms): 62 to 147 s each on 8 vCPUs (AMD EPYC, Intel Xeon).", "one route's r²SCAN+rVV10 relaxations and elastic bands in our DFT code, with starts and steps from PET-MAD, 4 runs (96 atoms): 888 to 3,954 s each on 8 vCPUs (AMD EPYC, Intel Xeon).", "a search for paths with PET-MAD, and its r²SCAN+rVV10 saddles in our DFT code, 2 runs (96 atoms): 980 to 1,347 s each on 16 vCPUs (AMD EPYC).", "r²SCAN+rVV10 single points in our DFT code, with a search for lower electronic states and Bader charges (96 atoms): 2,445 s on 8 vCPUs (Intel Xeon).", "the phases, bands and saddle relaxed again in r²SCAN, in our DFT code, with steps from PET-MAD (96 atoms): 5,563 s on 8 vCPUs (Intel Xeon).", "tighter r²SCAN relaxations of the phases in our DFT code (96 atoms): 269 s on 8 vCPUs (Intel Xeon).", "r²SCAN single points in our DFT code, with a search for lower electronic states (96 atoms): 944 s on 8 vCPUs (Intel Xeon).", "the phases, bands and saddle relaxed again in PBEsol, in our DFT code, with steps from PET-MAD (96 atoms): 2,372 s on 8 vCPUs (Intel Xeon).", "tighter PBEsol relaxations of the phases in our DFT code (96 atoms): 195 s on 8 vCPUs (Intel Xeon).", "PBEsol single points in our DFT code, with a search for lower electronic states (96 atoms): 398 s on 8 vCPUs (Intel Xeon).", "the phases, bands and saddle relaxed again in LDA, in our DFT code, with steps from PET-MAD (96 atoms): 2,166 s on 8 vCPUs (AMD EPYC).", "tighter LDA relaxations of the phases in our DFT code (96 atoms): 487 s on 8 vCPUs (Intel Xeon).", "LDA single points in our DFT code, with a search for lower electronic states (96 atoms): 165 s on 8 vCPUs (Intel Xeon).", "HSE06 single points in our DFT code, with a search for lower electronic states (96 atoms): 4,751 s on 16 vCPUs (Intel Xeon).", "r²SCAN+rVV10 single points in our DFT code, with a search for lower electronic states and Berry phases (96 atoms): 2,665 s on 8 vCPUs (AMD EPYC).", "r²SCAN single points in our DFT code, with a search for lower electronic states and Berry phases (96 atoms): 2,715 s on 8 vCPUs (Intel Xeon).", "PBEsol single points in our DFT code, with a search for lower electronic states and Berry phases (96 atoms): 956 s on 8 vCPUs (Intel Xeon).", "LDA single points in our DFT code, with a search for lower electronic states and Berry phases (96 atoms): 538 s on 8 vCPUs (Intel Xeon).", "HSE06 single points in our DFT code, with a search for lower electronic states (96 atoms): 91 s on one H100."]}